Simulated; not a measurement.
{"formula": "CuSbS2", "space_group": "Pnma", "property": "an insulator's quasiparticle gap, as photoemission measures it", "method": {"name": "G₀W₀, starting from the crystal as relaxed in r²SCAN+rVV10", "program": "dft", "settings": {"start": "HSE06"}, "as_run": ["G₀W₀ from HSE06, by the DFT code, on the structure that r²SCAN+rVV10 relaxed in the DFT code, with the screening's full dependence on frequency and without spin–orbit coupling or phonons."], "by_quantity": ["band gap, least direct gap: G₀W₀ from HSE06"], "in_general": "One step of many-body perturbation theory corrects a starting functional's band edges for screened exchange and correlation. Excitons, phonons and spin–orbit coupling, which usually lower absorption edges, are left out. Started from r²SCAN it averaged 0.1 eV above 24 simple solids' measured gaps, and started from HSE06 0.3, scattering by 0.2. Those tests extrapolated the basis, where this calculation takes the DFT code's correction for it, and their errors needn't hold where compact d or f levels form a band edge. The DFT code calculates the quasiparticle levels. Our own scripts extrapolate them in k-points, apply the DFT code's correction for the incomplete basis, interpolate the corrections onto the crystal's denser bands, and for heavy atoms may estimate spin–orbit coupling from its effect in r²SCAN."}, "notes": ["G₀W₀ from HSE06, by the DFT code, on the structure that r²SCAN+rVV10 relaxed in the DFT code, with the screening's full dependence on frequency and without spin–orbit coupling or phonons."], "caution": "Some of these results are doubtful; see the notes after them.", "structure": {"cell": {"a": 6.045, "b": 3.772, "c": 14.409}, "sites": [["Cu", "4c", 0.2458, 0.25, 0.1736], ["Sb", "4c", 0.2738, 0.25, 0.9364], ["S", "4c", 0.1216, 0.25, 0.3224], ["S", "4c", 0.378, 0.25, 0.5986]], "relaxed_in": "r²SCAN+rVV10", "starting_structure": "a measured one from the Crystallography Open Database"}, "values": {"band_gap_by_G₀W₀_from_HSE06_in_eV": 1.79, "least_direct_gap_by_G₀W₀_from_HSE06_in_eV": 1.82, "excess_of_the_least_direct_gap_over_the_band_gap_by_G₀W₀_from_HSE06_in_eV": 0.03}, "notes_on_the_results": {"notes": ["Band gap by G₀W₀: 1.79 eV, indirect, from Γ to a point near k = (0.49, 0.47, 0.47). The least direct gap is 1.82 eV, at a point near k = (0.15, 0, 0). Other k-points, in another valley or along a flat band, lie so near an edge in energy that whether the gap is direct is too close to tell. Taken at face value, the conduction band is 0.02 eV higher at a point near k = (0.15, 0, 0) than at a point near k = (0.49, 0.47, 0.47). Here k is in the reciprocal axes of the conventional cell.", "In HSE06, G₀W₀'s two edge states lie 1.65 eV apart. With bare exact exchange in place of HSE06's exchange and correlation they would lie 8.5 eV apart, so screening takes back 6.7 eV. The quasiparticles' weights Z are 0.75 at the top and 0.79 at the bottom.", "Convergence: 18 k-points, with the screening and the empty bands cut off at 100 eV, give an unconverged 1.36 eV between the final edge states. Extrapolating the mesh, from 8 and 18 points, changes that by +0.03 eV. The DFT code's own correction for the incomplete basis, taken from two further runs on that finer mesh, one without it and one with it and with the program's own choice of bands and screening cutoff, changes those states' separation by +0.40 eV. An edge lies between the mesh's points, where the correction is interpolated. The numerical error is about ±0.25 eV, mostly from the basis. That error's share from the basis isn't measured for this crystal, but is taken as 40% of the correction, and at least 0.25 eV.", "The compact d levels of Cu converge very slowly with the basis in GW, so where they form a band edge, the gap rests on the DFT code's correction for that basis, and may be off by a few tenths of an eV. Spin–orbit coupling changes r²SCAN's gap by under 0.02 eV."], "on_the_method": {"caveats": ["The compact d levels of Cu converge very slowly with the basis in GW, so where they form a band edge, the gap rests on the DFT code's correction for that basis, and may be off by a few tenths of an eV.", "An edge lies between the mesh's points, where the correction is interpolated. The numerical error is about ±0.25 eV, mostly from the basis. That error's share from the basis isn't measured for this crystal, but is taken as 40% of the correction, and at least 0.25 eV."], "uncertainty_of_the_calculation": {"band gap": "0.25 eV"}}}, "run_times": {"this_calculation": ["G₀W₀@HSE06 quasiparticle energies with their ground state (16 atoms, 8 k-points, 838 bands, 100 eV screening cutoff): 2.5 h on 4 vCPUs (AMD EPYC).", "G₀W₀@HSE06 quasiparticle energies with their ground state (16 atoms, 18 k-points, 838 bands, 100 eV screening cutoff): 16 min on 16 vCPUs (Intel Xeon).", "G₀W₀@HSE06 quasiparticle energies without the basis correction, with their ground state (16 atoms, 18 k-points, 838 bands, 100 eV screening cutoff): 3.8 min on 16 vCPUs (Intel Xeon).", "G₀W₀@HSE06 quasiparticle energies with the basis correction, with their ground state (16 atoms, 18 k-points, 524 bands, 100 eV screening cutoff): 2.7 min on 16 vCPUs (Intel Xeon).", "r²SCAN+rVV10 single point with band energies (16 atoms, 30 k-points, bands at 7 k-points): 12 s on 4 vCPUs (AMD EPYC).", "r²SCAN single point, 2 runs (16 atoms): 7 s (30 k-points) and 17 s (120 k-points) on 4 vCPUs (AMD EPYC).", "r²SCAN single point with band energies (16 atoms, 30 k-points, bands at 56 k-points): 15 s on 16 vCPUs (Intel Xeon).", "r²SCAN single point with band energies, 5 runs (16 atoms, 30 k-points): from 9 s (bands at 3 k-points) to 15 s (bands at 29 k-points) on 4 vCPUs (AMD EPYC), summing to 63 s.", "r²SCAN+SOC single point with band energies (16 atoms, 30 k-points, with a search for the band edges over many further k-points): 7.5 min on 16 vCPUs (AMD EPYC).", "Together these used 18 vCPU-hours."]}}